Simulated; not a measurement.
{"formula": "Lu3IrO7", "space_group": "P2_1/m", "property": "Mössbauer parameters", "of": {"nucleus": "193Ir"}, "method": {"name": "r²SCAN", "program": "dft", "known_error": "These runs use the DFT code's usual PAW data, as the ground state did."}, "notes": ["The hyperfine field rests on the calculated magnetic order, leaves out its orbital and dipolar parts, which can be as large, and isn't given as a value. It has hardly been tested at this nucleus, and may be several times off.", "Spin–orbit coupling is left out, which can move the gradients at and beside Lu and Ir. In our tests it moved some heavy elements' by next to nothing, and Bi's in Bi₂Se₃ by over half.", "The gradients are those of the magnetic state, whose order, uneven filling of the orbitals or slight distortion can give a site a gradient or an asymmetry that the structure's symmetry forbids.", "The gradient at Ir depends on how its open d shell is filled, which spin–orbit coupling, left out here, can change. In our tests on four salts of Fe with nearly degenerate d orbitals, the splittings were mostly 1.6 to 3 times too large.", "The remaining notes are on the crystal's structure and ground state.", "The magnetic orders were compared without spin–orbit coupling, which is strong on Ir, and can change which is lowest.", "r²SCAN can choose the wrong magnetic order, or give one to a crystal that really has none."], "caution": "The crystal's structure or ground state is in some doubt; see the notes after the results.", "values": {"sites": {"Ir": {"isomer_shift_mm_per_s": 0.14, "quadrupole_splitting_mm_per_s": 3.03, "Vzz_1e21_V_per_m2": 18.5, "asymmetry": 0.61, "Vzz_axis": "at 30° to its shortest bond (to O)", "contact_hyperfine_field_T": null}}}, "structure": {"cell": {"a": 6.183, "b": 7.213, "c": 6.373, "beta": 109.15}, "sites": [["Lu", "2a", 0, 0, 0], ["Lu", "2e", 0.0655, 0.25, 0.5127], ["Lu", "2e", 0.5134, 0.25, 0.0568], ["Ir", "2d", 0.5, 0, 0.5], ["O", "2e", 0.146, 0.25, 0.872], ["O", "2e", 0.4047, 0.25, 0.3895], ["O", "2e", 0.8931, 0.25, 0.16], ["O", "4f", 0.1861, 0.539, 0.4603], ["O", "4f", 0.4164, 0.5346, 0.1698]], "relaxed_in": "r²SCAN", "starting_structure": "a guess, made by putting other elements into another crystal's structure, and relaxing or resizing it with learned potentials"}, "ground_state": {"method": "r²SCAN", "program": "dft", "energy_above_hull_meV_per_atom": 33, "magnetic_order": "antiferromagnetic"}, "notes_on_the_results": {"notes": ["The parameters are for atoms at rest. Velocities are for the γ ray of 73 keV. The splitting has the sign of eQVzz, for the ground level's tabulated quadrupole moment Q of +751 mb (Stone, IAEA, INDC(NDS)-0833, 2021).", "At Ir the calculation gives a contact hyperfine field of size 61.0 T.", "By Löwdin's projections in the DFT code, Ir's d orbitals hold 6.74 electrons, and dxy + dx²−y² − (dxz + dyz)/2 − dz² is +0.39, with z along the axis of Vzz. These counts move charge from anions to cations, so they compare only between sites with like neighbours, and to about 0.03 electron. A positive imbalance makes Vzz more positive, but uneven p orbitals, which aren't counted, often outweigh it.", "The isomer shift is against Ir metal, from the density at the nucleus by a straight line that is fitted to the measured shifts of 7 sites. So few sites make the known error itself unsure, and five of them are complex ions, which we calculated in salts of our own choice.", "The remaining notes are on the crystal's structure and ground state.", "The crystal's relaxation began in space group Cmcm with 22 atoms in the primitive cell, and didn't keep that symmetry.", "Against the structure on which the magnetic orders were first compared, the lowest one's relaxation strains the crystal by up to 1.9% and shifts atoms by up to 0.16 Å.", "Without a U, the gap in r²SCAN of a compound with moments on an open d shell can be several times too narrow.", "By the formula's charges, its Ir has four 5d electrons, and in an octahedron spin–orbit coupling usually leaves such an ion with no moment (J = 0). So the real crystal may well have no moments on Ir, and no order of them. In our tests K₂OsBr₆ and Ba₂YIrO₆ kept their moments even with the coupling, though both are really non-magnetic (Warzanowski et al., doi:10.1103/PhysRevB.108.125120, 2023; and Hammerath et al., arXiv:1707.06027, 2017).", "We don't give the band gap with spin–orbit coupling, which is in doubt."]}, "run_times": {"this_property": ["r²SCAN single point with electric field gradients (44 atoms, 192 k-points, spin-polarised): 2.7 min on 16 vCPUs (Intel Xeon).", "r²SCAN single point (44 atoms, 192 k-points, spin-polarised): 2.9 min on 16 vCPUs (AMD EPYC).", "Together these used 90 vCPU-minutes."]}}